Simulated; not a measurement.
{"material": "CuSe₂ on diamond(110)", "family": "contacts to diamond", "design": {"semiconductor": "diamond", "face": "(110)", "contact": "CuSe2", "termination": null}, "name": "CuSe₂ on diamond(110)", "semiconductor": "diamond", "semiconductor_face": "(110)", "contact": "CuSe2", "contact_structure": "relaxed from COD 4105298", "contact_space_group": "Pnnm", "spin": "none, so any magnetic order is left out", "terminating_element": null, "segregated_element": null, "method": "Periodic cells of alternating semiconductor and contact, each with two interfaces and its own orientation of the contact, which takes the strain. The learned potential PET-MAD chose each cell's endings and arrangement. Our DFT code then relaxed all but the semiconductor's middle in r²SCAN (PAW, 480 eV). A barrier joins r²SCAN's Fermi level to the bulk's HSE06 band edges through the electrostatic potential in that middle, with spin–orbit coupling in the valence edge. It and the interface energy are means of the cell's two interfaces. The interface energy is against the bulk semiconductor and the strained contact, whose strain energy is the learned potential's, at the chemical potentials given, which are in the middle of any range that is left free, and against the pure element for any added atoms. That with no reservoir has each cell at the potentials that favour it least, of those that the two crystals allow. A relaxation has settled once its forces are under 0.12 eV/Å and the next step promises under 0.03 eV, or once they are under 0.35 eV/Å and two steps have gained under 0.03 eV.", "check_against_measurements": {"summary": "This method failed its comparison with measurements on such contacts. Against published hole barriers of 38 contacts on bare or terminated diamond, it was 0.62 eV off (root mean square), and 0.31 eV too high on average. The difference between two contacts or terminations was 0.66 eV off, which ties with the 0.67 eV of predicting none. Compounds and interface energies are unchecked. That comparison came before terminated faces were made to keep their order, and a rerun of most of those cases was no better. The calculated gap is 5.30 eV, against a measured 5.47 (as quoted by Baumann and Nemanich, Journal of Applied Physics 83, 2072, 1998). So these values are this method's, and aren't known to be a real contact's.", "properties": {}}, "notes": ["every interface is clean and at 0 K; the search lets the outer 3 to 4 Å of each crystal mix, which for a reactive metal can take up most or all of the contact, as that may be only 11 Å thick", "the search is short and can miss the lowest arrangement, and the barriers have no image lowering or band bending", "the k-mesh is shifted to leave out the zone's centre, so states at a band's very edge aren't sampled; a negative barrier means that the Fermi level lies in the band, and its size is rough", "VASP supplied the band edges' small steps from the k-mesh to the true extrema, and the spin–orbit shift"], "electron_barrier_eV": 3.32, "hole_barrier_eV": 1.98, "hse06_band_gap_eV": 5.3, "interface_energy_J_per_m2": 4.13, "interface_energy_with_no_reservoir_J_per_m2": 4.18, "values_are": "means over the cells", "cells_without_a_result": 0, "barrier_standard_error_eV": 0.27, "barrier_standard_error_is": "from these cells' scatter", "chemical_potentials_against_the_elements_eV": {"C": 0.0, "Cu": -0.2, "Se": -0.1}, "cells": [{"contact_face": "(010)", "contact_strains_percent": [0.2, -5.6], "area_angstrom2": 35.9, "formula": "C104Cu9Se16", "electron_barrier_eV": 3.6, "hole_barrier_eV": 1.7, "interface_energy_J_per_m2": 4.1, "k_mesh": [6, 6, 1], "largest_force_eV_per_angstrom": 0.258, "relaxation_settled": true, "thickest_mixed_layer_angstrom": 0.0, "contact_atoms": 25, "contact_atoms_over_3.6_angstrom_from_the_semiconductors": 17, "structure_from_the_learned_potential": {"lattice_angstrom": [[5.035, 3.561, 0.0], [-5.035, 3.561, 0.0], [-0.847, 1.128, 30.558]], "species": ["Cu", "Cu", "Se", "Se", "Cu", "Se", "Se", "C", "C", "C", "C", "C", "C", "C", "C", "C", "C", "C", "C", "C", "C", "C", "C", "C", "C", "C", "C", "C", "C", "C", "C", "C", "C", "C", "C", "C", "C", "C", "C", "C", "C", "C", "C", "C", "C", "C", "C", "C", "C", "C", "C", "C", "C", "C", "C", "C", "C", "C", "C", "C", "C", "C", "C", "C", "C", "C", "C", "C", "C", "C", "C", "C", "C", "C", "C", "C", "C", "C", "C", "C", "C", "C", "C", "C", "C", "C", "C", "C", "C", "C", "C", "C", "C", "C", "C", "C", "C", "C", "C", "C", "C", "C", "C", "C", "C", "C", "C", "C", "C", "C", "C", "Cu", "Se", "Se", "Cu", "Se", "Se", "Cu", "Cu", "Se", "Se", "Se", "Se", "Cu", "Cu", "Se", "Se", "Se", "Se"], "cartesian_positions_angstrom": [[-2.517, 2.176, -12.727], [2.501, 2.187, -12.693], [3.977, 3.897, -11.696], [-1.048, 4.082, -11.607], [-0.679, 5.848, -9.705], [1.905, 5.72, -9.655], [0.697, 2.248, -9.62], [-1.23, 4.421, -8.305], [-2.568, 3.603, -8.243], [0.073, 3.592, -8.207], [1.174, 0.89, -8.169], [4.977, 3.573, -8.123], [1.34, 4.459, -8.112], [3.761, 4.334, -8.04], [2.547, 3.63, -8.017], [-1.254, 5.3, -6.968], [-1.259, 1.846, -6.966], [2.518, 2.616, -6.94], [-2.528, 2.71, -6.937], [-0.008, 6.204, -6.929], [0.019, 2.694, -6.932], [1.244, 1.778, -6.914], [1.267, 5.369, -6.906], [-1.257, 4.454, -5.676], [-3.783, 4.449, -5.661], [3.776, 4.463, -5.674], [0.002, 3.572, -5.663], [2.527, 3.556, -5.656], [-0.009, 7.12, -5.657], [-2.515, 3.575, -5.664], [1.268, 4.454, -5.656], [1.254, 1.779, -4.403], [-1.255, 5.344, -4.407], [2.519, 2.666, -4.404], [-1.26, 1.782, -4.408], [0.001, 6.231, -4.402], [-0.0, 2.67, -4.409], [1.265, 5.342, -4.399], [-2.515, 2.672, -4.408], [-2.518, 3.561, -3.147], [1.259, 4.451, -3.147], [0.0, 0.0, -3.147], [-1.259, 4.451, -3.147], [0.0, 3.561, -3.147], [-1.259, 0.89, -3.147], [2.518, 3.561, -3.147], [1.259, 0.89, -3.147], [-1.259, 5.341, -1.888], [-2.518, 2.67, -1.888], [1.259, 1.78, -1.888], [0.0, 6.231, -1.888], [1.259, 5.341, -1.888], [0.0, 2.67, -1.888], [-1.259, 1.78, -1.888], [2.518, 2.67, -1.888], [0.0, 0.0, -0.629], [-1.259, 4.451, -0.629], [2.518, 3.561, -0.629], [1.259, 0.89, -0.629], [-2.518, 3.561, -0.629], [1.259, 4.451, -0.629], [0.0, 3.561, -0.629], [-1.259, 0.89, -0.629], [1.259, 1.78, 0.629], [0.0, 6.231, 0.629], [-1.259, 1.78, 0.629], [2.518, 2.67, 0.629], [-1.259, 5.341, 0.629], [-2.518, 2.67, 0.629], [1.259, 5.341, 0.629], [0.0, 2.67, 0.629], [2.518, 3.561, 1.888], [1.259, 0.89, 1.888], [0.0, 3.561, 1.888], [-1.259, 0.89, 1.888], [0.0, 0.0, 1.888], [-1.259, 4.451, 1.888], [-2.518, 3.561, 1.888], [1.259, 4.451, 1.888], [-1.259, 1.78, 3.147], [2.518, 2.67, 3.147], [1.259, 5.341, 3.147], [0.0, 2.67, 3.147], [1.259, 1.78, 3.147], [0.0, 6.231, 3.147], [-1.259, 5.341, 3.147], [-2.518, 2.67, 3.147], [3.773, 4.446, 4.408], [2.511, 3.562, 4.396], [-1.256, 4.452, 4.397], [-2.518, 3.564, 4.398], [1.251, 4.455, 4.402], [-3.782, 4.441, 4.407], [-0.001, 3.556, 4.412], [-5.04, 3.563, 4.416], [2.505, 2.652, 5.642], [-2.506, 2.663, 5.646], [-1.259, 5.37, 5.663], [-1.269, 1.764, 5.68], [1.267, 1.75, 5.684], [1.254, 5.384, 5.682], [0.004, 2.614, 5.698], [-0.008, 6.273, 5.699], [1.234, 4.403, 6.808], [-1.217, 4.434, 6.843], [2.451, 3.558, 6.865], [0.007, 3.66, 6.852], [-2.448, 3.558, 6.884], [3.719, 4.417, 6.944], [-3.721, 4.406, 6.962], [-0.014, 0.034, 7.065], [-0.333, 5.623, 8.372], [2.043, 2.224, 8.41], [-2.043, 2.207, 8.394], [-0.004, 3.214, 8.925], [0.218, 5.079, 10.615], [0.103, 1.505, 10.989], [1.616, 3.259, 11.878], [-3.396, 3.322, 11.885], [-1.836, 1.5, 12.341], [-1.74, 5.073, 12.035], [0.669, 3.33, 14.151], [-4.35, 3.294, 14.16], [-0.851, 5.103, 14.975], [-0.892, 1.524, 14.844], [2.565, 3.302, 15.551], [-2.439, 3.316, 15.568], [0.001, 5.094, 17.507], [0.022, 1.512, 17.474]]}, "structure_relaxed_in_r2scan": {"lattice_angstrom": [[5.035, 3.561, 0.0], [-5.035, 3.561, 0.0], [-0.854, 0.991, 30.64]], "species": ["Cu", "Cu", "Se", "Se", "Cu", "Se", "Se", "C", "C", "C", "C", "C", "C", "C", "C", "C", "C", "C", "C", "C", "C", "C", "C", "C", "C", "C", "C", "C", "C", "C", "C", "C", "C", "C", "C", "C", "C", "C", "C", "C", "C", "C", "C", "C", "C", "C", "C", "C", "C", "C", "C", "C", "C", "C", "C", "C", "C", "C", "C", "C", "C", "C", "C", "C", "C", "C", "C", "C", "C", "C", "C", "C", "C", "C", "C", "C", "C", "C", "C", "C", "C", "C", "C", "C", "C", "C", "C", "C", "C", "C", "C", "C", "C", "C", "C", "C", "C", "C", "C", "C", "C", "C", "C", "C", "C", "C", "C", "C", "C", "C", "C", "Cu", "Se", "Se", "Cu", "Se", "Se", "Cu", "Cu", "Se", "Se", "Se", "Se", "Cu", "Cu", "Se", "Se", "Se", "Se"], "cartesian_positions_angstrom": [[-2.439, 2.361, -12.736], [2.505, 2.334, -12.83], [3.957, 4.04, -11.762], [-1.084, 4.277, -11.653], [-0.576, 5.877, -9.718], [1.903, 5.723, -9.646], [0.825, 2.268, -9.618], [-1.223, 4.415, -8.305], [-2.572, 3.603, -8.235], [0.078, 3.599, -8.193], [1.183, 0.893, -8.166], [4.982, 3.56, -8.133], [1.331, 4.471, -8.089], [3.747, 4.328, -8.072], [2.541, 3.625, -8.012], [-1.256, 5.297, -6.958], [-1.263, 1.836, -6.968], [2.518, 2.612, -6.934], [-2.527, 2.706, -6.934], [-0.009, 6.204, -6.922], [0.018, 2.686, -6.934], [1.246, 1.774, -6.91], [1.265, 5.37, -6.891], [-1.254, 4.441, -5.673], [-3.782, 4.448, -5.659], [3.771, 4.457, -5.671], [0.004, 3.564, -5.664], [2.523, 3.555, -5.66], [-0.011, 7.122, -5.663], [-2.515, 3.573, -5.665], [1.265, 4.45, -5.651], [1.256, 1.781, -4.402], [-1.256, 5.34, -4.412], [2.522, 2.668, -4.404], [-1.261, 1.784, -4.41], [-0.003, 6.231, -4.404], [-0.001, 2.671, -4.407], [1.262, 5.34, -4.399], [-2.518, 2.672, -4.409], [-2.518, 3.561, -3.147], [1.259, 4.451, -3.147], [0.0, 0.0, -3.147], [-1.259, 4.451, -3.147], [0.0, 3.561, -3.147], [-1.259, 0.89, -3.147], [2.518, 3.561, -3.147], [1.259, 0.89, -3.147], [-1.259, 5.341, -1.888], [-2.518, 2.67, -1.888], [1.259, 1.78, -1.888], [0.0, 6.231, -1.888], [1.259, 5.341, -1.888], [0.0, 2.67, -1.888], [-1.259, 1.78, -1.888], [2.518, 2.67, -1.888], [0.0, 0.0, -0.629], [-1.259, 4.451, -0.629], [2.518, 3.561, -0.629], [1.259, 0.89, -0.629], [-2.518, 3.561, -0.629], [1.259, 4.451, -0.629], [0.0, 3.561, -0.629], [-1.259, 0.89, -0.629], [1.259, 1.78, 0.629], [0.0, 6.231, 0.629], [-1.259, 1.78, 0.629], [2.518, 2.67, 0.629], [-1.259, 5.341, 0.629], [-2.518, 2.67, 0.629], [1.259, 5.341, 0.629], [0.0, 2.67, 0.629], [2.518, 3.561, 1.888], [1.259, 0.89, 1.888], [0.0, 3.561, 1.888], [-1.259, 0.89, 1.888], [0.0, 0.0, 1.888], [-1.259, 4.451, 1.888], [-2.518, 3.561, 1.888], [1.259, 4.451, 1.888], [-1.259, 1.78, 3.147], [2.518, 2.67, 3.147], [1.259, 5.341, 3.147], [0.0, 2.67, 3.147], [1.259, 1.78, 3.147], [0.0, 6.231, 3.147], [-1.259, 5.341, 3.147], [-2.518, 2.67, 3.147], [3.774, 4.448, 4.409], [2.508, 3.567, 4.401], [-1.252, 4.457, 4.402], [-2.515, 3.569, 4.403], [1.25, 4.46, 4.398], [-3.779, 4.448, 4.405], [0.001, 3.56, 4.415], [-5.034, 3.571, 4.411], [2.51, 2.652, 5.643], [-2.515, 2.668, 5.648], [-1.254, 5.372, 5.658], [-1.277, 1.771, 5.68], [1.269, 1.756, 5.678], [1.255, 5.379, 5.662], [0.002, 2.628, 5.713], [-0.002, 6.273, 5.695], [1.242, 4.416, 6.803], [-1.22, 4.431, 6.832], [2.448, 3.559, 6.855], [0.013, 3.669, 6.888], [-2.453, 3.559, 6.881], [3.709, 4.417, 6.943], [-3.72, 4.41, 6.959], [-0.018, 0.044, 7.06], [-0.332, 5.66, 8.387], [2.033, 2.235, 8.398], [-2.103, 2.213, 8.383], [-0.039, 3.158, 8.944], [0.116, 5.069, 10.645], [0.061, 1.521, 10.998], [1.52, 3.265, 11.926], [-3.52, 3.282, 11.886], [-1.96, 1.5, 12.248], [-1.891, 5.049, 11.953], [0.584, 3.357, 14.179], [-4.422, 3.305, 14.222], [-0.819, 5.11, 15.192], [-0.928, 1.545, 14.88], [2.558, 3.307, 15.52], [-2.442, 3.34, 15.597], [0.047, 5.143, 17.631], [0.041, 1.512, 17.513]]}}, {"contact_face": "(011)", "contact_strains_percent": [0.2, -1.8], "area_angstrom2": 35.9, "formula": "C120Cu8Se20", "electron_barrier_eV": 2.77, "hole_barrier_eV": 2.52, "interface_energy_J_per_m2": 4.17, "k_mesh": [6, 4, 1], "largest_force_eV_per_angstrom": 0.312, "relaxation_settled": true, "thickest_mixed_layer_angstrom": 0.0, "contact_atoms": 28, "contact_atoms_over_3.6_angstrom_from_the_semiconductors": 20, "structure_from_the_learned_potential": {"lattice_angstrom": [[5.035, 0.0, 0.0], [0.0, 7.121, 0.0], [1.227, -2.558, 34.704]], "species": ["Se", "Se", "Cu", "Cu", "Se", "Se", "Se", "Se", "C", "C", "C", "C", "C", "C", "C", "C", "C", "C", "C", "C", "C", "C", "C", "C", "C", "C", "C", "C", "C", "C", "C", "C", "C", "C", "C", "C", "C", "C", "C", "C", "C", "C", "C", "C", "C", "C", "C", "C", "C", "C", "C", "C", "C", "C", "C", "C", "C", "C", "C", "C", "C", "C", "C", "C", "C", "C", "C", "C", "C", "C", "C", "C", "C", "C", "C", "C", "C", "C", "C", "C", "C", "C", "C", "C", "C", "C", "C", "C", "C", "C", "C", "C", "C", "C", "C", "C", "C", "C", "C", "C", "C", "C", "C", "C", "C", "C", "C", "C", "C", "C", "C", "C", "C", "C", "C", "C", "C", "C", "C", "C", "C", "C", "C", "C", "C", "C", "C", "C", "Se", "Se", "Se", "Se", "Cu", "Cu", "Se", "Se", "Se", "Se", "Cu", "Cu", "Se", "Se", "Se", "Se", "Cu", "Cu", "Se", "Se"], "cartesian_positions_angstrom": [[2.236, 3.841, -14.258], [2.809, 0.28, -14.259], [3.833, 2.207, -13.339], [1.21, 5.768, -13.338], [5.034, 3.216, -11.483], [-0.003, 6.775, -11.485], [2.585, 4.259, -10.812], [2.445, 0.697, -10.808], [0.004, 6.085, -9.588], [5.027, 2.521, -9.585], [1.32, 5.344, -9.417], [3.703, 5.357, -9.421], [3.706, 1.788, -9.418], [1.331, 1.798, -9.42], [2.5, 6.267, -9.314], [2.527, 2.711, -9.315], [5.033, 7.116, -8.254], [0.0, 3.559, -8.256], [3.772, 0.887, -8.186], [1.26, 0.892, -8.181], [3.77, 4.451, -8.18], [1.265, 4.444, -8.186], [2.52, 3.582, -8.128], [2.514, 0.024, -8.131], [0.001, 2.673, -6.953], [-0.0, 6.231, -6.95], [1.248, 1.781, -6.916], [3.784, 5.343, -6.916], [3.786, 1.784, -6.923], [1.252, 5.341, -6.923], [2.515, 2.669, -6.9], [2.518, 6.229, -6.904], [0.002, 0.004, -5.677], [5.032, 3.564, -5.68], [1.253, 4.452, -5.665], [3.779, 0.892, -5.667], [1.259, 0.89, -5.663], [3.783, 4.456, -5.66], [2.521, 3.564, -5.655], [2.518, -0.003, -5.656], [0.0, 6.233, -4.411], [-0.001, 2.672, -4.414], [1.256, 5.342, -4.404], [3.777, 1.78, -4.406], [3.779, 5.344, -4.403], [1.257, 1.781, -4.408], [2.517, 2.674, -4.404], [2.517, 6.231, -4.405], [0.0, 0.0, -3.147], [3.777, 4.451, -3.147], [0.0, 3.561, -3.147], [3.777, 0.89, -3.147], [2.518, 0.0, -3.147], [1.259, 4.451, -3.147], [2.518, 3.561, -3.147], [1.259, 0.89, -3.147], [1.259, 1.78, -1.888], [0.0, 6.231, -1.888], [1.259, 5.341, -1.888], [0.0, 2.67, -1.888], [3.777, 1.78, -1.888], [2.518, 6.231, -1.888], [3.777, 5.341, -1.888], [2.518, 2.67, -1.888], [2.518, 3.561, -0.629], [1.259, 0.89, -0.629], [2.518, 0.0, -0.629], [1.259, 4.451, -0.629], [0.0, 3.561, -0.629], [3.777, 0.89, -0.629], [0.0, 0.0, -0.629], [3.777, 4.451, -0.629], [3.777, 5.341, 0.629], [2.518, 2.67, 0.629], [3.777, 1.78, 0.629], [2.518, 6.231, 0.629], [1.259, 5.341, 0.629], [0.0, 2.67, 0.629], [1.259, 1.78, 0.629], [0.0, 6.231, 0.629], [0.0, 0.0, 1.888], [3.777, 4.451, 1.888], [0.0, 3.561, 1.888], [3.777, 0.89, 1.888], [2.518, 0.0, 1.888], [1.259, 4.451, 1.888], [2.518, 3.561, 1.888], [1.259, 0.89, 1.888], [1.259, 1.78, 3.147], [0.0, 6.231, 3.147], [1.259, 5.341, 3.147], [0.0, 2.67, 3.147], [3.777, 1.78, 3.147], [2.518, 6.231, 3.147], [3.777, 5.341, 3.147], [2.518, 2.67, 3.147], [1.259, 4.45, 4.398], [1.26, 0.89, 4.401], [2.519, -0.004, 4.406], [2.521, 3.561, 4.408], [5.029, 3.562, 4.407], [5.034, 0.0, 4.405], [3.775, 0.882, 4.417], [3.775, 4.45, 4.421], [1.256, 5.346, 5.639], [1.26, 1.783, 5.645], [2.523, 2.67, 5.661], [2.523, 6.229, 5.663], [5.027, 6.234, 5.661], [5.029, 2.668, 5.663], [3.776, 5.346, 5.696], [3.774, 1.784, 5.689], [1.254, 4.432, 6.864], [1.259, 0.869, 6.869], [-0.002, 7.131, 6.923], [2.508, 3.565, 6.922], [5.038, 3.562, 6.923], [2.512, 7.122, 6.922], [3.771, 4.454, 6.993], [3.773, 0.902, 6.992], [1.243, 5.3, 8.055], [1.267, 1.742, 8.055], [0.066, 6.229, 8.155], [2.443, 6.214, 8.155], [0.065, 2.656, 8.159], [2.449, 2.668, 8.158], [3.782, 5.49, 8.322], [3.767, 1.922, 8.33], [1.328, 0.19, 9.554], [1.182, 3.753, 9.555], [3.771, 4.804, 10.222], [3.772, 1.239, 10.23], [-0.065, 5.795, 12.091], [2.556, 2.232, 12.093], [1.536, 4.16, 13.004], [0.956, 0.601, 13.01], [3.405, 5.355, 13.876], [4.122, 1.794, 13.88], [-0.003, 3.744, 15.084], [2.494, 0.185, 15.087], [1.569, 2.129, 16.328], [0.914, 5.689, 16.332], [3.426, 3.316, 17.125], [4.088, -0.247, 17.125], [-0.032, 1.7, 18.368], [2.504, 5.263, 18.371], [1.59, 0.09, 19.576], [0.874, 3.649, 19.578]]}, "structure_relaxed_in_r2scan": {"lattice_angstrom": [[5.035, 0.0, 0.0], [0.0, 7.121, 0.0], [1.239, -2.576, 34.713]], "species": ["Se", "Se", "Cu", "Cu", "Se", "Se", "Se", "Se", "C", "C", "C", "C", "C", "C", "C", "C", "C", "C", "C", "C", "C", "C", "C", "C", "C", "C", "C", "C", "C", "C", "C", "C", "C", "C", "C", "C", "C", "C", "C", "C", "C", "C", "C", "C", "C", "C", "C", "C", "C", "C", "C", "C", "C", "C", "C", "C", "C", "C", "C", "C", "C", "C", "C", "C", "C", "C", "C", "C", "C", "C", "C", "C", "C", "C", "C", "C", "C", "C", "C", "C", "C", "C", "C", "C", "C", "C", "C", "C", "C", "C", "C", "C", "C", "C", "C", "C", "C", "C", "C", "C", "C", "C", "C", "C", "C", "C", "C", "C", "C", "C", "C", "C", "C", "C", "C", "C", "C", "C", "C", "C", "C", "C", "C", "C", "C", "C", "C", "C", "Se", "Se", "Se", "Se", "Cu", "Cu", "Se", "Se", "Se", "Se", "Cu", "Cu", "Se", "Se", "Se", "Se", "Cu", "Cu", "Se", "Se"], "cartesian_positions_angstrom": [[2.253, 3.868, -14.271], [2.783, 0.308, -14.27], [3.864, 2.223, -13.375], [1.172, 5.783, -13.375], [5.004, 3.236, -11.496], [0.034, 6.795, -11.496], [2.593, 4.191, -10.805], [2.442, 0.632, -10.807], [0.007, 6.085, -9.578], [5.031, 2.526, -9.578], [1.322, 5.341, -9.416], [3.706, 5.356, -9.426], [3.715, 1.783, -9.417], [1.33, 1.794, -9.424], [2.503, 6.276, -9.337], [2.531, 2.715, -9.337], [5.032, 7.112, -8.254], [-0.002, 3.553, -8.255], [3.771, 0.889, -8.184], [1.262, 0.89, -8.181], [3.769, 4.453, -8.182], [1.263, 4.447, -8.184], [2.519, 3.581, -8.13], [2.515, 0.021, -8.129], [-0.003, 2.675, -6.946], [-0.001, 6.235, -6.945], [1.247, 1.783, -6.921], [3.781, 5.346, -6.921], [3.782, 1.782, -6.921], [1.249, 5.342, -6.921], [2.515, 2.669, -6.903], [2.514, 6.231, -6.902], [-0.002, 0.003, -5.67], [5.032, 3.56, -5.668], [1.251, 4.449, -5.666], [3.777, 0.89, -5.665], [1.255, 0.889, -5.666], [3.779, 4.45, -5.667], [2.515, 3.56, -5.654], [2.516, -0.004, -5.651], [-0.0, 6.228, -4.41], [-0.001, 2.664, -4.408], [1.256, 5.337, -4.407], [3.775, 1.778, -4.406], [3.778, 5.338, -4.408], [1.259, 1.778, -4.408], [2.518, 2.67, -4.401], [2.516, 6.227, -4.4], [0.0, 0.0, -3.147], [3.777, 4.451, -3.147], [0.0, 3.561, -3.147], [3.777, 0.89, -3.147], [2.518, 0.0, -3.147], [1.259, 4.451, -3.147], [2.518, 3.561, -3.147], [1.259, 0.89, -3.147], [1.259, 1.78, -1.888], [0.0, 6.231, -1.888], [1.259, 5.341, -1.888], [0.0, 2.67, -1.888], [3.777, 1.78, -1.888], [2.518, 6.231, -1.888], [3.777, 5.341, -1.888], [2.518, 2.67, -1.888], [2.518, 3.561, -0.629], [1.259, 0.89, -0.629], [2.518, 0.0, -0.629], [1.259, 4.451, -0.629], [0.0, 3.561, -0.629], [3.777, 0.89, -0.629], [0.0, 0.0, -0.629], [3.777, 4.451, -0.629], [3.777, 5.341, 0.629], [2.518, 2.67, 0.629], [3.777, 1.78, 0.629], [2.518, 6.231, 0.629], [1.259, 5.341, 0.629], [0.0, 2.67, 0.629], [1.259, 1.78, 0.629], [0.0, 6.231, 0.629], [0.0, 0.0, 1.888], [3.777, 4.451, 1.888], [0.0, 3.561, 1.888], [3.777, 0.89, 1.888], [2.518, 0.0, 1.888], [1.259, 4.451, 1.888], [2.518, 3.561, 1.888], [1.259, 0.89, 1.888], [1.259, 1.78, 3.147], [0.0, 6.231, 3.147], [1.259, 5.341, 3.147], [0.0, 2.67, 3.147], [3.777, 1.78, 3.147], [2.518, 6.231, 3.147], [3.777, 5.341, 3.147], [2.518, 2.67, 3.147], [1.259, 4.451, 4.397], [1.257, 0.894, 4.4], [2.52, 0.003, 4.403], [2.522, 3.565, 4.401], [5.03, 3.564, 4.403], [5.031, 0.005, 4.401], [3.775, 0.892, 4.416], [3.777, 4.454, 4.42], [1.258, 5.346, 5.645], [1.258, 1.787, 5.649], [2.525, 2.679, 5.661], [2.526, 6.236, 5.662], [5.028, 6.24, 5.66], [5.026, 2.677, 5.664], [3.779, 5.348, 5.691], [3.774, 1.786, 5.689], [1.258, 4.432, 6.871], [1.262, 0.869, 6.871], [0.005, 7.125, 6.929], [2.513, 3.563, 6.929], [5.043, 3.562, 6.929], [2.513, 7.122, 6.928], [3.776, 4.461, 6.992], [3.778, 0.903, 6.991], [1.246, 5.295, 8.079], [1.272, 1.735, 8.077], [0.064, 6.227, 8.159], [2.447, 6.215, 8.167], [0.07, 2.654, 8.168], [2.454, 2.666, 8.16], [3.782, 5.485, 8.319], [3.771, 1.925, 8.321], [1.338, 0.26, 9.547], [1.184, 3.82, 9.548], [3.808, 4.771, 10.235], [3.747, 1.214, 10.239], [-0.098, 5.78, 12.118], [2.595, 2.219, 12.115], [1.513, 4.133, 13.01], [0.984, 0.574, 13.012], [3.394, 5.3, 13.885], [4.136, 1.738, 13.884], [-0.01, 3.72, 15.082], [2.499, 0.159, 15.083], [1.576, 2.122, 16.337], [0.908, 5.682, 16.338], [3.424, 3.305, 17.116], [4.095, -0.256, 17.115], [-0.023, 1.706, 18.371], [2.504, 5.267, 18.371], [1.61, 0.127, 19.569], [0.869, 3.687, 19.569]]}}, {"contact_face": "(010)", "contact_strains_percent": [0.2, -5.6], "area_angstrom2": 53.8, "formula": "C156Cu17Se32", "electron_barrier_eV": 3.57, "hole_barrier_eV": 1.72, "interface_energy_J_per_m2": 4.11, "rough_electron_barriers_at_the_semiconductors_upper_and_lower_faces_from_the_field_in_its_middle_eV": [3.47, 3.68], "k_mesh": [4, 4, 1], "largest_force_eV_per_angstrom": 0.335, "relaxation_settled": true, "thickest_mixed_layer_angstrom": 0.0, "contact_atoms": 49, "contact_atoms_over_3.6_angstrom_from_the_semiconductors": 36, "structure_from_the_learned_potential": {"lattice_angstrom": [[5.035, 3.561, 0.0], [-5.035, 7.121, 0.0], [-0.522, 2.436, 35.089]], "species": ["Cu", "Cu", "Cu", "Se", "Se", "Se", "Cu", "Cu", "Se", "Se", "Se", "Se", "Cu", "C", "C", "C", "C", "C", "C", "C", "C", "C", "C", "C", "C", "C", "C", "C", "C", "C", "C", "C", "C", "C", "C", "C", "C", "C", "C", "C", "C", "C", "C", "C", "C", "C", "C", "C", "C", "C", "C", "C", "C", "C", "C", "C", "C", "C", "C", "C", "C", "C", "C", "C", "C", "C", "C", "C", "C", "C", "C", "C", "C", "C", "C", "C", "C", "C", "C", "C", "C", "C", "C", "C", "C", "C", "C", "C", "C", "C", "C", "C", "C", "C", "C", "C", "C", "C", "C", "C", "C", "C", "C", "C", "C", "C", "C", "C", "C", "C", "C", "C", "C", "C", "C", "C", "C", "C", "C", "C", "C", "C", "C", "C", "C", "C", "C", "C", "C", "C", "C", "C", "C", "C", "C", "C", "C", "C", "C", "C", "C", "C", "C", "C", "C", "C", "C", "C", "C", "C", "C", "C", "C", "C", "C", "C", "C", "C", "C", "C", "C", "C", "C", "C", "C", "C", "C", "C", "C", "Se", "Se", "Se", "Cu", "Cu", "Se", "Se", "Se", "Se", "Cu", "Cu", "Cu", "Se", "Se", "Se", "Se", "Se", "Se", "Cu", "Cu", "Cu", "Se", "Se", "Se", "Se", "Se", "Se", "Cu", "Cu", "Cu", "Se", "Se", "Se", "Se", "Se", "Se"], "cartesian_positions_angstrom": [[-3.07, 4.609, -12.269], [-1.383, 9.436, -12.209], [0.268, 3.552, -12.277], [-0.194, 7.35, -11.396], [1.483, 1.693, -11.295], [-1.825, 2.773, -11.236], [0.078, 6.664, -9.02], [1.179, 1.524, -8.948], [-3.378, 4.801, -8.906], [0.965, 4.474, -8.84], [4.251, 3.928, -8.386], [-1.908, 7.561, -8.36], [-1.278, 3.776, -8.186], [-3.748, 5.462, -7.04], [1.275, 5.364, -6.972], [-0.073, 9.776, -6.952], [2.574, 6.157, -6.94], [-0.002, 6.151, -6.898], [1.237, 1.922, -6.91], [-1.338, 8.889, -6.871], [-2.454, 6.264, -6.866], [3.798, 5.308, -6.844], [-1.24, 5.373, -6.832], [-0.046, 2.644, -6.835], [2.492, 2.614, -6.796], [1.277, 8.021, -5.745], [0.016, 7.147, -5.714], [-2.506, 3.546, -5.708], [-3.798, 7.995, -5.699], [1.257, 4.438, -5.692], [5.014, 3.543, -5.667], [2.511, 3.571, -5.671], [-0.013, 3.571, -5.656], [-1.26, 4.444, -5.642], [-1.257, 8.005, -5.649], [-2.516, 7.137, -5.643], [3.772, 4.418, -5.623], [0.01, 6.229, -4.415], [-3.767, 5.338, -4.431], [1.26, 5.345, -4.426], [2.513, 6.231, -4.414], [1.252, 1.781, -4.412], [0.008, 9.777, -4.409], [-1.255, 1.784, -4.398], [-2.517, 6.23, -4.397], [2.516, 2.664, -4.394], [0.001, 2.67, -4.394], [-1.258, 5.343, -4.399], [-1.252, 8.898, -4.399], [-2.518, 7.121, -3.147], [1.259, 8.011, -3.147], [2.518, 3.561, -3.147], [-3.777, 8.011, -3.147], [0.0, 3.561, -3.147], [3.777, 4.451, -3.147], [0.0, 7.121, -3.147], [-1.259, 4.451, -3.147], [0.0, 0.0, -3.147], [-1.259, 8.011, -3.147], [-2.518, 3.561, -3.147], [1.259, 4.451, -3.147], [-1.259, 8.902, -1.888], [-2.518, 6.231, -1.888], [3.777, 5.341, -1.888], [2.518, 2.67, -1.888], [1.259, 5.341, -1.888], [0.0, 2.67, -1.888], [-3.777, 5.341, -1.888], [0.0, 6.231, -1.888], [1.259, 1.78, -1.888], [0.0, 9.792, -1.888], [-1.259, 5.341, -1.888], [2.518, 6.231, -1.888], [0.0, 0.0, -0.629], [-1.259, 8.011, -0.629], [0.0, 3.561, -0.629], [3.777, 4.451, -0.629], [-2.518, 3.561, -0.629], [1.259, 4.451, -0.629], [-2.518, 7.121, -0.629], [1.259, 8.011, -0.629], [2.518, 3.561, -0.629], [1.259, 0.89, -0.629], [0.0, 7.121, -0.629], [-1.259, 4.451, -0.629], [1.259, 1.78, 0.629], [0.0, 9.792, 0.629], [1.259, 5.341, 0.629], [0.0, 2.67, 0.629], [-1.259, 5.341, 0.629], [2.518, 6.231, 0.629], [-1.259, 8.902, 0.629], [-2.518, 6.231, 0.629], [-1.259, 1.78, 0.629], [2.518, 2.67, 0.629], [-3.777, 5.341, 0.629], [0.0, 6.231, 0.629], [2.518, 3.561, 1.888], [1.259, 0.89, 1.888], [-2.518, 3.561, 1.888], [1.259, 4.451, 1.888], [0.0, 7.121, 1.888], [-1.259, 4.451, 1.888], [0.0, 0.0, 1.888], [-1.259, 8.011, 1.888], [0.0, 3.561, 1.888], [3.777, 4.451, 1.888], [-2.518, 7.121, 1.888], [1.259, 8.011, 1.888], [-1.259, 1.78, 3.147], [2.518, 2.67, 3.147], [-1.259, 5.341, 3.147], [2.518, 6.231, 3.147], [-3.777, 5.341, 3.147], [0.0, 6.231, 3.147], [1.259, 1.78, 3.147], [0.0, 9.792, 3.147], [1.259, 5.341, 3.147], [0.0, 2.67, 3.147], [-1.259, 8.902, 3.147], [-2.518, 6.231, 3.147], [-2.526, 7.12, 4.4], [-1.266, 8.01, 4.397], [1.254, 8.013, 4.408], [-0.003, 7.122, 4.406], [-1.255, 4.453, 4.404], [-3.78, 8.014, 4.41], [1.261, 4.452, 4.405], [-2.516, 3.561, 4.405], [2.518, 3.561, 4.407], [3.779, 4.45, 4.418], [0.002, 3.564, 4.41], [5.033, 3.564, 4.429], [-2.526, 6.229, 5.647], [-1.263, 5.344, 5.654], [-1.265, 8.904, 5.655], [2.518, 6.226, 5.661], [1.25, 8.909, 5.661], [1.248, 1.779, 5.666], [-0.006, 6.24, 5.67], [1.251, 5.349, 5.654], [-0.003, 2.667, 5.664], [2.515, 2.678, 5.665], [-1.254, 1.776, 5.688], [-0.01, 9.793, 5.706], [-2.525, 7.131, 6.882], [2.508, 7.13, 6.888], [-1.274, 8.004, 6.897], [1.258, 4.457, 6.907], [-0.002, 3.59, 6.933], [-1.268, 4.434, 6.917], [1.27, 8.017, 6.914], [-0.008, 7.146, 6.95], [-3.79, 7.972, 6.951], [2.515, 3.603, 6.952], [3.775, 4.453, 7.0], [-0.01, 10.664, 7.025], [2.47, 2.6, 8.037], [1.26, 1.88, 8.045], [-1.262, 5.405, 8.044], [0.013, 2.623, 8.084], [-2.474, 6.248, 8.1], [1.242, 5.353, 8.135], [2.489, 6.257, 8.127], [-0.03, 6.146, 8.146], [-1.343, 8.869, 8.152], [-3.711, 5.34, 8.175], [-1.26, 1.899, 8.247], [-0.02, 9.644, 8.328], [-2.089, 7.633, 9.613], [2.114, 7.606, 9.612], [1.158, 4.278, 9.803], [-0.035, 6.556, 10.14], [3.592, 4.871, 10.149], [0.017, 10.216, 10.236], [-1.504, 2.186, 12.36], [0.118, 6.976, 12.489], [-3.221, 8.142, 12.689], [-2.747, 4.105, 13.436], [-1.063, 8.902, 13.518], [0.593, 2.969, 13.467], [-3.866, 6.301, 13.976], [-0.543, 5.091, 13.827], [2.843, 3.925, 13.749], [1.997, 6.851, 15.788], [0.298, 2.131, 15.819], [-1.355, 8.058, 15.86], [-0.216, 5.953, 16.478], [3.136, 4.765, 16.473], [-3.578, 7.139, 16.495], [-2.405, 5.057, 17.214], [0.945, 3.9, 17.219], [-0.744, 9.842, 17.262], [0.122, 6.84, 19.058], [3.455, 5.68, 19.122], [-3.278, 8.062, 19.052], [-2.74, 4.18, 19.846], [0.618, 2.976, 19.866], [-1.063, 8.926, 19.771], [-3.888, 6.273, 20.458], [-0.517, 5.077, 20.477], [2.817, 3.904, 20.526], [2.016, 6.952, 22.488], [0.315, 2.101, 22.623], [-1.404, 8.042, 22.278]]}, "structure_relaxed_in_r2scan": {"lattice_angstrom": [[5.035, 3.561, 0.0], [-5.035, 7.121, 0.0], [-0.478, 2.599, 35.409]], "species": ["Cu", "Cu", "Cu", "Se", "Se", "Se", "Cu", "Cu", "Se", "Se", "Se", "Se", "Cu", "C", "C", "C", "C", "C", "C", "C", "C", "C", "C", "C", "C", "C", "C", "C", "C", "C", "C", "C", "C", "C", "C", "C", "C", "C", "C", "C", "C", "C", "C", "C", "C", "C", "C", "C", "C", "C", "C", "C", "C", "C", "C", "C", "C", "C", "C", "C", "C", "C", "C", "C", "C", "C", "C", "C", "C", "C", "C", "C", "C", "C", "C", "C", "C", "C", "C", "C", "C", "C", "C", "C", "C", "C", "C", "C", "C", "C", "C", "C", "C", "C", "C", "C", "C", "C", "C", "C", "C", "C", "C", "C", "C", "C", "C", "C", "C", "C", "C", "C", "C", "C", "C", "C", "C", "C", "C", "C", "C", "C", "C", "C", "C", "C", "C", "C", "C", "C", "C", "C", "C", "C", "C", "C", "C", "C", "C", "C", "C", "C", "C", "C", "C", "C", "C", "C", "C", "C", "C", "C", "C", "C", "C", "C", "C", "C", "C", "C", "C", "C", "C", "C", "C", "C", "C", "C", "C", "Se", "Se", "Se", "Cu", "Cu", "Se", "Se", "Se", "Se", "Cu", "Cu", "Cu", "Se", "Se", "Se", "Se", "Se", "Se", "Cu", "Cu", "Cu", "Se", "Se", "Se", "Se", "Se", "Se", "Cu", "Cu", "Cu", "Se", "Se", "Se", "Se", "Se", "Se"], "cartesian_positions_angstrom": [[-3.026, 4.472, -12.308], [-1.366, 9.336, -12.236], [0.27, 3.468, -12.32], [-0.16, 7.353, -11.381], [1.475, 1.632, -11.3], [-1.757, 2.707, -11.159], [0.071, 6.672, -9.02], [1.149, 1.534, -8.925], [-3.318, 4.767, -8.882], [1.024, 4.519, -8.868], [4.186, 3.933, -8.369], [-1.882, 7.592, -8.343], [-1.253, 3.748, -8.201], [-3.739, 5.469, -7.037], [1.275, 5.374, -6.965], [-0.071, 9.769, -6.956], [2.579, 6.155, -6.93], [-0.001, 6.17, -6.917], [1.233, 1.918, -6.919], [-1.332, 8.886, -6.858], [-2.448, 6.273, -6.857], [3.798, 5.3, -6.818], [-1.235, 5.379, -6.84], [-0.053, 2.66, -6.844], [2.495, 2.636, -6.815], [1.275, 8.022, -5.743], [0.014, 7.141, -5.716], [-2.506, 3.556, -5.705], [-3.794, 8.008, -5.7], [1.262, 4.447, -5.689], [5.024, 3.542, -5.667], [2.512, 3.572, -5.656], [-0.014, 3.582, -5.655], [-1.26, 4.453, -5.646], [-1.253, 8.004, -5.638], [-2.516, 7.146, -5.642], [3.776, 4.408, -5.621], [0.011, 6.237, -4.417], [-3.77, 5.339, -4.428], [1.262, 5.351, -4.421], [2.516, 6.237, -4.414], [1.246, 1.786, -4.412], [0.01, 9.782, -4.408], [-1.261, 1.779, -4.393], [-2.521, 6.235, -4.398], [2.512, 2.662, -4.396], [-0.008, 2.675, -4.397], [-1.258, 5.349, -4.397], [-1.251, 8.902, -4.393], [-2.518, 7.121, -3.147], [1.259, 8.011, -3.147], [2.518, 3.561, -3.147], [-3.777, 8.011, -3.147], [0.0, 3.561, -3.147], [3.777, 4.451, -3.147], [0.0, 7.121, -3.147], [-1.259, 4.451, -3.147], [0.0, 0.0, -3.147], [-1.259, 8.011, -3.147], [-2.518, 3.561, -3.147], [1.259, 4.451, -3.147], [-1.259, 8.902, -1.888], [-2.518, 6.231, -1.888], [3.777, 5.341, -1.888], [2.518, 2.67, -1.888], [1.259, 5.341, -1.888], [0.0, 2.67, -1.888], [-3.777, 5.341, -1.888], [0.0, 6.231, -1.888], [1.259, 1.78, -1.888], [0.0, 9.792, -1.888], [-1.259, 5.341, -1.888], [2.518, 6.231, -1.888], [0.0, 0.0, -0.629], [-1.259, 8.011, -0.629], [0.0, 3.561, -0.629], [3.777, 4.451, -0.629], [-2.518, 3.561, -0.629], [1.259, 4.451, -0.629], [-2.518, 7.121, -0.629], [1.259, 8.011, -0.629], [2.518, 3.561, -0.629], [1.259, 0.89, -0.629], [0.0, 7.121, -0.629], [-1.259, 4.451, -0.629], [1.259, 1.78, 0.629], [0.0, 9.792, 0.629], [1.259, 5.341, 0.629], [0.0, 2.67, 0.629], [-1.259, 5.341, 0.629], [2.518, 6.231, 0.629], [-1.259, 8.902, 0.629], [-2.518, 6.231, 0.629], [-1.259, 1.78, 0.629], [2.518, 2.67, 0.629], [-3.777, 5.341, 0.629], [0.0, 6.231, 0.629], [2.518, 3.561, 1.888], [1.259, 0.89, 1.888], [-2.518, 3.561, 1.888], [1.259, 4.451, 1.888], [0.0, 7.121, 1.888], [-1.259, 4.451, 1.888], [0.0, 0.0, 1.888], [-1.259, 8.011, 1.888], [0.0, 3.561, 1.888], [3.777, 4.451, 1.888], [-2.518, 7.121, 1.888], [1.259, 8.011, 1.888], [-1.259, 1.78, 3.147], [2.518, 2.67, 3.147], [-1.259, 5.341, 3.147], [2.518, 6.231, 3.147], [-3.777, 5.341, 3.147], [0.0, 6.231, 3.147], [1.259, 1.78, 3.147], [0.0, 9.792, 3.147], [1.259, 5.341, 3.147], [0.0, 2.67, 3.147], [-1.259, 8.902, 3.147], [-2.518, 6.231, 3.147], [-2.521, 7.121, 4.399], [-1.26, 8.013, 4.406], [1.26, 8.016, 4.404], [0.001, 7.129, 4.412], [-1.252, 4.455, 4.405], [-3.784, 8.008, 4.402], [1.26, 4.454, 4.405], [-2.511, 3.563, 4.402], [2.515, 3.556, 4.404], [3.775, 4.445, 4.417], [0.002, 3.563, 4.407], [5.03, 3.556, 4.424], [-2.519, 6.229, 5.65], [-1.254, 5.349, 5.658], [-1.26, 8.897, 5.669], [2.527, 6.228, 5.652], [1.254, 8.902, 5.665], [1.237, 1.773, 5.658], [0.002, 6.239, 5.681], [1.261, 5.351, 5.656], [-0.006, 2.672, 5.67], [2.513, 2.66, 5.659], [-1.248, 1.774, 5.682], [-0.007, 9.778, 5.7], [-2.522, 7.128, 6.889], [2.514, 7.135, 6.88], [-1.279, 8.016, 6.935], [1.266, 4.456, 6.895], [0.009, 3.591, 6.946], [-1.258, 4.444, 6.922], [1.271, 8.012, 6.921], [0.003, 7.133, 6.977], [-3.786, 7.973, 6.935], [2.513, 3.58, 6.902], [3.771, 4.438, 6.987], [-0.011, 10.652, 7.012], [2.437, 2.693, 8.112], [1.239, 1.822, 8.061], [-1.264, 5.39, 8.095], [0.012, 2.58, 8.105], [-2.485, 6.252, 8.108], [1.294, 5.335, 8.134], [2.509, 6.249, 8.104], [-0.004, 6.137, 8.254], [-1.354, 8.908, 8.198], [-3.696, 5.326, 8.174], [-1.248, 1.878, 8.193], [0.001, 9.633, 8.354], [-2.288, 7.61, 9.61], [2.205, 7.612, 9.591], [1.755, 3.968, 9.609], [-0.027, 6.868, 10.125], [3.826, 4.999, 10.181], [0.107, 10.201, 10.278], [-1.364, 2.42, 12.371], [0.208, 7.166, 12.482], [-3.111, 8.384, 12.718], [-2.657, 4.258, 13.468], [-0.952, 9.014, 13.601], [0.687, 3.131, 13.546], [-3.764, 6.444, 13.894], [-0.446, 5.243, 13.786], [2.958, 4.051, 13.682], [2.105, 7.026, 15.818], [0.408, 2.293, 15.897], [-1.24, 8.209, 15.973], [-0.131, 6.033, 16.247], [3.2, 4.823, 16.141], [-3.503, 7.247, 16.319], [-2.289, 5.303, 17.172], [1.073, 4.15, 17.196], [-0.641, 10.114, 17.237], [0.235, 7.056, 19.436], [3.55, 5.882, 19.512], [-3.191, 8.27, 19.421], [-2.684, 4.204, 20.447], [0.667, 2.962, 20.547], [-1.006, 8.987, 20.292], [-3.791, 6.376, 20.724], [-0.428, 5.191, 20.746], [2.909, 4.014, 20.803], [2.09, 6.997, 22.904], [0.381, 2.177, 22.975], [-1.342, 8.134, 22.683]]}}], "notes_on_the_results": {"notes": ["the search could add or remove atoms at the chemical potentials given, as if from a reservoir, and the interface energy includes what that gained; had the two crystals been their only source, with pure elements left over, the same cells would give 4.18 J/m², or less if those elements reacted in turn"]}, "run_times": ["structure search with the learned potential PET-MAD, 3 runs (129 to 205 atoms): 782 to 1,319 s each on 16 vCPUs (AMD EPYC).", "r²SCAN relaxation in our DFT code, 3 runs (129 to 205 atoms): 79 to 615 s each on 16 vCPUs (AMD EPYC).", "r²SCAN single point in our DFT code (129 atoms): 587 s on 16 vCPUs (Intel Xeon).", "r²SCAN single point in our DFT code, 2 runs (148 to 205 atoms): 142 to 166 s each on 16 vCPUs (AMD EPYC)."]}